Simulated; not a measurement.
{"formula": "AgBiSe2", "space_group": "I4_1/amd", "property": "Bader charges", "method": {"name": "r²SCAN+rVV10, with Bader's analysis of the density", "program": "our DFT code", "known_error": "In our tests on over 100 crystals, our DFT code's and VASP's mean charges of an element differed by 0.01 e in the median, and by about 0.3 e at most, in perchlorates, where our DFT code's match a calculation with all the electrons."}, "notes": ["A Bader charge is not an oxidation state: in a salt it's usually smaller, and in an alloy it also counts how the atoms share the space.", "Our own script averages the atoms' charges, and gives any maximum of the density on a bond between two like atoms of a non-metal or metalloid to those atoms.", "The values leave out spin–orbit coupling.", "The remaining notes are on the crystal's structure and ground state.", "r²SCAN+rVV10 puts Cu's and Ag's filled d levels too high, so such a compound's gap is typically 0.6 to 1.1 eV too narrow, and can close."], "structure": {"origin_choice": 2, "cell": {"a": 5.792, "c": 11.713}, "sites": [["Ag", "4a", 0, 0.75, 0.125], ["Bi", "4b", 0, 0.25, 0.375], ["Se", "8e", 0, 0.25, 0.124]], "relaxed_in": "r²SCAN+rVV10", "starting_structure": "a calculated one from the Materials Project"}, "values": {"mean_charges_e": {"Ag": 0.39, "Bi": 1.13, "Se": -0.76}, "mean_basin_volumes_Å3": {"Ag": 20.1, "Bi": 23.1, "Se": 27.5}}, "ground_state": {"method": "r²SCAN+rVV10", "program": "our DFT code", "energy_above_hull_meV_per_atom": 46, "magnetic_order": "none"}, "notes_on_the_results": {"notes": ["The remaining notes are on the crystal's structure and ground state.", "The crystal lies 46 meV per atom above another structure of this formula, one from the Materials Project in space group R-3m.", "Spin–orbit coupling takes the ground state's density of states at the Fermi level from 0.00 to 0.04 per eV per atom."]}, "run_times": {"this_property": ["Our DFT code, r²SCAN+rVV10 single point with Bader charges (8 atoms, 200 k-points): 30 s on 4 vCPUs (Intel Xeon)."]}}